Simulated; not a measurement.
{"formula": "GaF3", "space_group": "R-3c", "property": "point defect", "of": {"defect": "Al on Ga's site"}, "method": {"name": "HSE06 supercell at one k-point, with the atoms held where r²SCAN left them after a search in PBEsol, and corrected for its size", "program": "VASP 6.6.1, with our DFT code for the band gap and the permittivities, and pydefect 0.10.1 for the correction"}, "notes": ["Charges from +2 to −2 were calculated, in a supercell of 64 atoms whose images lie 9.9 Å apart. There, at one mean-value k-point, away from Γ, VASP relaxed 15 defect structures with PBEsol, and then, with r²SCAN, the best at each charge that the defect held. A relaxation stops, often at its first step in the second functional, once it is predicted to gain under 4 meV more in the first or 8 meV in the second, and that gain is counted. One that runs out of steps may have up to 50 meV left. The size correction (after Kumagai and Oba) uses a static permittivity of 5.8 to 6.6 by axis.", "An electron that might trap itself beside it wasn't sought.", "The remaining notes are on the crystal's structure and ground state.", "The gap of a halide in r²SCAN is typically 25 to 35% too narrow, by our tests."], "caution": "Some of these results are doubtful; see the notes after them.", "structure": {"cell": {"a": 4.936, "c": 13.1}, "sites": [["Ga", "6b", 0, 0, 0], ["F", "18e", 0.3805, 0, 0.25]], "relaxed_in": "r²SCAN", "starting_structure": "a measured one from the Crystallography Open Database"}, "values": {"stable_charges": null, "transition_levels": null}, "ground_state": {"method": "r²SCAN", "program": "our DFT code", "energy_above_hull_meV_per_atom": 0, "magnetic_order": "none"}, "notes_on_the_results": {"notes": ["VASP then ran HSE06 on two of the defect's structures and on the perfect cell, with the atoms held. Those are the states that were stable in r²SCAN or might become so, and the hybrid hasn't tested any other charge. The valence-band top is the perfect cell's highest level, moved by r²SCAN's step from its k-point to the true top, and the gap of 7.7 eV is HSE06's by our DFT code.", "Its levels in HSE06 aren't settled, since the study in r²SCAN, with self-interaction taken out, traps a hole on it, and the hybrid binds it less than that study does, and by under 0.6 eV if at all, on a structure from that study.", "Counting from the valence-band top, the study from r²SCAN's energies, in the same gap, has (+1/0) at 1.90 eV. That study's energy at a charge of +1 isn't plain r²SCAN's, whose self-interaction tends to spread a carrier. The trapped hole's energy is taken from its orbital, as calculated in the same structure without that carrier. Not all of that study's levels are settled.", "These further numbers aren't settled. By HSE06's own states, at +1 and 0, (+1/0) lies 0.20 eV above the valence-band top."], "on_the_method": {"known_error": "This sort of defect wasn't checked systematically, but donors' levels deeper than 0.1 eV were 0.3 eV from measured ones on average, and anion vacancies' 0.5 eV."}}, "run_times": {"this_property": ["Our DFT code, r²SCAN single point (8 atoms, 100 k-points): 3 s on 4 vCPUs (AMD EPYC 9R45).", "Our DFT code, HSE06 single point with band energies (8 atoms, 4×4×4 k-mesh, bands at 2 k-points): 14 s on 16 vCPUs (Intel Xeon).", "Our DFT code, r²SCAN single point with band energies (8 atoms, 6×6×6 k-mesh, bands at 4 k-points): 5 s on 4 vCPUs (Intel Xeon).", "Our DFT code, r²SCAN DFPT Γ-point phonons, permittivity and Born charges with their ground state (8 atoms, 100 k-points, further k-points of its own for the field's response): 25 s on 4 vCPUs (AMD EPYC).", "pydefect, finite-size charge corrections, 17 runs: 2 to 3 s each on 4 vCPUs, summing to 35 s.", "Its runs, timed or not, include those on the perfect crystal, and the semilocal search for the defect's structures."]}}